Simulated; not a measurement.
{"formula": "Mg2PtZn3", "space_group": "R-3m", "property": "surface energy and work function", "of": {"face": "(0 1 -1 2)", "termination": "half a plane of Zn, with Mg at 0.88 Å beneath it as cut"}, "method": {"name": "r²SCAN on a slab", "program": "dft", "known_error": "In our r²SCAN tests, work functions were 0.2 eV too low on average and up to 0.7 (37 faces of 16 crystals), and five elements' mean surface energies within 21% of measurement; compounds' are untested."}, "notes": ["The surface stress is rough: in our test on one face of a metal, it went from 0.8 to 1.9 N/m with the mesh and the thickness.", "The cut leaves half of one plane on each side, and a face that ends in a whole plane can have very different values.", "The slab is bare and stoichiometric. A learned potential (PET-OMat) chose its cut and starting positions, from which r²SCAN relaxed it. A reconstruction may have been missed, and no other thickness was tried.", "The values leave out spin–orbit coupling."], "values": {"surface_energy_J_per_m2": 1.26, "work_function_eV": 3.99, "tensile_surface_stress_averaged_over_directions_N_per_m": 1.2, "outer_atoms_move_out_from_slab_middle_A": {"Zn": -0.1}}, "structure": {"cell": {"a": 5.077, "c": 12.81}, "sites": [["Mg", "6c", 0, 0, 0.3712], ["Pt", "3a", 0, 0, 0], ["Zn", "9d", 0.5, 0, 0.5]], "relaxed_in": "r²SCAN", "starting_structure": "a calculated one from the Alexandria database", "slab": {"atoms": 48, "thickness_A": 14.5, "surface_cell": {"a": 5.08, "b": 10.36, "gamma": 90.0}}}, "ground_state": {"method": "r²SCAN", "program": "dft", "energy_above_hull_meV_per_atom": 0, "magnetic_order": "none"}, "notes_on_the_results": {"notes": ["The cut breaks 30.4 Mg–Zn (3.00 to 3.03 Å), 7.6 Mg–Mg (3.09 Å), 7.6 Mg–Pt (2.97 Å), 7.6 Pt–Zn (2.59 Å) and 7.6 Zn–Zn (2.54 Å) bonds per nm², for the two new faces together.", "Another cut of this face gives 1.28 J/m², as the mean of its two sides.", "The remaining notes are on the crystal's structure and ground state.", "The crystal's relaxation began in space group C2/m with 6 atoms in the primitive cell, and ended within 0.03 Å of the higher symmetry of space group R-3m."]}, "run_times": {"this_property": ["The learned potential PET-OMat, first guess at the structure, which DFT may not use (6 atoms): 9 s on 4 vCPUs (Intel Xeon).", "The learned potential PET-OMat, screening and relaxations of candidate slabs, 4 runs (at most 112 atoms): from 52 s (1 face) to 3.5 min (12 faces) on 16 vCPUs (AMD EPYC), summing to 6.6 min.", "r²SCAN relaxation in a fixed cell, 7 runs (cell with vacuum): from 40 s (24 atoms, 56 k-points, 5 steps) to 2.1 min (48 atoms, 35 k-points, 5 steps) on 16 vCPUs, summing to 9.7 min.", "r²SCAN single point, 5 runs: from 45 s (6 atoms, 1,936 k-points) to 17 min (24 atoms, 121 k-points, cell with vacuum) on 4 vCPUs, summing to 28 min.", "r²SCAN single point, 9 runs: from 18 s (6 atoms, 2,178 k-points) to 3.1 min (48 atoms, 77 k-points, cell with vacuum) on 16 vCPUs, summing to 12 min.", "Together these used 9.4 vCPU-hours.", "These runs were for 7 cuts of its faces together."]}}